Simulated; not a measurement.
{"formula": "BaSrZrS4", "space_group": "I4mm", "property": "refractive index and optical absorption", "method": {"name": "r²SCAN+rVV10 by independent particles, moved to HSE06's gap, without excitons, local fields, phonons or spin–orbit coupling", "program": "dft", "known_error": "In our tests on 54 crystals with direct gaps over 1.2 eV, it missed the refractive index measured below the gap by 3% on average, while Abbe numbers were about a quarter too high, and absorption near the edge was often only half the measured."}, "notes": ["The onsets share the error of HSE06's gap. In our tests on 150 semiconductors to which it gave 1 to 4 eV, HSE06 missed the measured gap by 0.3 eV on average, and was up to about 1 eV too narrow in ionic ones."], "caution": "Some of these results are doubtful; see the notes after them.", "structure": {"cell": {"a": 4.936, "c": 15.425}, "sites": [["Ba", "2a", 0, 0, 0], ["Sr", "2a", 0, 0, 0.2826], ["Zr", "2a", 0, 0, 0.6416], ["S", "2a", 0, 0, 0.4734], ["S", "2a", 0, 0, 0.8065], ["S", "4b", 0, 0.5, 0.1445]], "relaxed_in": "r²SCAN+rVV10", "starting_structure": "a calculated one from the Alexandria database"}, "values": {"refractive_index_at_long_wavelengths": 2.53, "electronic_permittivity": 6.42, "refractive_index_at_589_nm": 2.83, "refractive_index_at_589_nm_by_polarisation": {"across c": 2.84, "along c": 2.81}, "birefringence_at_long_wavelengths": 0.026, "birefringence_at_589_nm": 0.027, "abbe_number": null, "onset_of_direct_absorption_at_1_per_μm_eV": 1.7, "onset_above_band_gap_eV": 0.48, "onset_of_direct_absorption_at_10_per_μm_eV": 2.67, "direct_absorption_at_589_nm_per_μm": 0.84, "efficiency_of_an_ideal_solar_cell_0.5_μm_thick_by_direct_absorption_percent": 16.6}, "ground_state": {"method": "r²SCAN+rVV10", "program": "dft", "energy_above_hull_meV_per_atom": 84, "magnetic_order": "none"}, "notes_on_the_results": {"notes": ["Every transition is moved up by 0.47 eV, which makes the least direct gap 1.49 eV, as in HSE06. The band gap in HSE06 is 1.22 eV, and without phonons nothing is absorbed between the two.", "The transition across r²SCAN+rVV10's least direct gap, at Γ, is weak: its Kane energy 2|p|²/m is 0.17 eV, as a mean over polarisations (0.25 across c and 0.00 along c). That is summed over the 3 transitions within about 0.03 eV of the lowest. The first transition at that point whose mean Kane energy is 1 eV or more lies 0.82 eV higher.", "Some polarisation reaches 1 per μm at 1.67 eV, and at 2.55 eV all of them do, a spread of 0.89 eV. By axis, it is first reached at 1.67 eV across c and 2.55 eV along c. In between, the strongest absorption falls back to 1.0 per μm, at 2.26 eV.", "Up to 8 eV, the mean ε₂, smoothed by 0.1 eV, has peaks of 0.38 at 1.8 eV, 9.8 at 3.5 eV and 6.9 at 6.8 eV.", "Light of 589 nm lies above the direct gap, so the index there is the real part of a complex one, which we haven't tested and which can change fast with the wavelength. The mean index rises by 0.3654 from 656 to 486 nm, for an Abbe number of 5.0, which doesn't count, since the crystal absorbs at or near those wavelengths.", "Sunlight (AM1.5G) offers 38.8 mA/cm² above the band gap of 1.22 eV, of which a film 500 nm thick on a mirror, with no reflection at its front, absorbs 19.7 by direct transitions. With only the radiative loss of a perfect absorber with that gap, a film's efficiency would be 16.6%.", "The remaining notes are on the crystal's structure and ground state.", "At its size, the gap in r²SCAN+rVV10 is typically 20 to 40% too narrow, by our tests, and can be under half the real one."]}, "run_times": {"this_property": ["HSE06 single point with band energies (7 atoms, 72 k-points, bands at 1 k-point): 14 s on 16 vCPUs (Intel Xeon).", "r²SCAN+rVV10 single point with independent-particle optics (7 atoms, 200 k-points, 100-point k-mesh for the optics, 78 bands, k·p interpolation between the k-points): 40 s on 4 vCPUs (Intel Xeon).", "r²SCAN+rVV10 single point with independent-particle optics (7 atoms, 200 k-points, 1 k-point for the optics, 27 empty bands): 45 s on 4 vCPUs (Intel Xeon).", "Together these used 9.4 vCPU-minutes."]}}